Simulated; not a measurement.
{"formula": "CrPSeS3", "space_group": "C2/m", "property": "band gap and magnetic moments under pressure", "method": {"name": "r²SCAN+rVV10, from cells of slightly less and more volume with the shape and atoms relaxed, at 0 K", "program": "dft", "known_error": "In our tests of r²SCAN on nine mostly stiff crystals without moments, the gap's dE/d ln V was on average 1.0 eV from the measured one and its dE/dP 7 meV per GPa, though a soft crystal's error per GPa can be many times that, and those tests say nothing of a magnet's slopes."}, "notes": ["Its molecules, chains or layers are only weakly bound to one another, so the modulus, and any slope per GPa, is rough.", "The remaining notes are on the crystal's structure and ground state.", "Without a U, the gap in r²SCAN+rVV10 of a compound with moments on an open d shell can be several times too narrow.", "r²SCAN+rVV10 can choose the wrong magnetic order, or give one to a crystal that really has none."], "caution": "Some of these results are doubtful; see the notes after them.", "structure": {"cell": {"a": 11.005, "b": 7.405, "c": 6.162, "beta": 92.78}, "sites": [["Cr", "4g", 0, 0.2493, 0], ["P", "4i", 0.2059, 0, 0.8392], ["Se", "4i", 0.1304, 0, 0.1711], ["S", "4i", 0.394, 0, 0.8056], ["S", "8j", 0.135, 0.2298, 0.7072]], "relaxed_in": "r²SCAN+rVV10", "starting_structure": "a calculated one from the Open Quantum Materials Database"}, "values": {"gap_slope_with_pressure_meV_per_GPa": -32.1, "gap_slope_with_log_volume_eV": 0.84, "least_direct_gap_slope_with_log_volume_eV": 0.84, "log_moment_slope_with_log_volume": 0.17, "hydrostatic_bulk_modulus_GPa": 26.2}, "ground_state": {"method": "r²SCAN+rVV10", "program": "dft", "energy_above_hull_meV_per_atom": 3, "band_gap_eV": 1.32, "magnetic_order": "antiferromagnetic", "kind_of_order_is_decided_in_this_method": false}, "notes_on_the_results": {"notes": ["With 2% less and more volume (steps of 0.02 in ln V), and the shape and atoms relaxed, in the same magnetic order, the pressure changes by +0.58 and −0.47 GPa, which is a bulk modulus of 26.2 GPa. Each 1% of volume changes a by 0.10%, b by 0.19% and c by 0.70%, and the angles too.", "The r²SCAN+rVV10 gap changes by −17 meV when squeezed and by +17 meV when stretched, so dE/d ln V is 0.84 eV and dE/dP is −32.1 meV per GPa.", "The gap stays direct, so the least direct gap has nearly the same slope.", "The integral of the spin density's size, which is 0.59 μB per atom, changes by −0.34% when squeezed and by +0.33% when stretched, so d ln m/d ln V is 0.17.", "A slope of under 1 eV in the volume is within the method's error, so even its sign is unsure.", "The remaining notes are on the crystal's structure and ground state.", "The magnetic order is undecided, since the lowest states are too close to rank with confidence."]}, "run_times": {"this_property": ["r²SCAN+rVV10 relaxation in a fixed cell, 9 runs (24 atoms, 96 k-points, spin-polarised): from 19 s (3 steps) to 64 s (6 steps) on 16 vCPUs (AMD EPYC), summing to 6.0 min.", "r²SCAN+rVV10 single point with band energies, 3 runs (24 atoms, 96 k-points, spin-polarised): from 28 s to 36 s (both of those: bands at 35 k-points) on 16 vCPUs (AMD EPYC), summing to 95 s.", "Together these used 2.0 vCPU-hours."]}}